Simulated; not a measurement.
{"formula": "C5H10Cl4N3O2P3", "space_group": "P-1", "property": "band gap", "method": {"name": "HSE06, without phonons or spin–orbit coupling, but for the values that name the coupling", "program": "dft", "known_error": "In our tests on crystals of molecules or rare-gas atoms, HSE06's gap was 2 to 4.6 eV narrower than our G₀W₀'s and 3.8 narrower than one measured band gap, though 0.3 above one edge of absorption."}, "notes": ["HSE06's band edges were sought on its k-mesh, at points where the ground state's bands lie at or near their edges, and where its own levels pointed to a narrower gap. So a place that symmetry doesn't fix is usually taken from those bands, and is only rough.", "Coordinates of k are in the reciprocal axes of the conventional cell."], "values": {"band_gap_eV": 5.77, "gap_type": "indirect, but nearly direct", "valence_top_at": "zone-boundary point k = (0, 0.5, 0.5)", "conduction_bottom_at": "zone-boundary point k = (0, 0.5, 0)", "least_direct_gap_eV": 5.79, "least_direct_gap_at": "near k = (−0.04, 0.31, 0.06)", "band_gap_with_spin_orbit_eV": 5.77}, "structure": {"cell": {"a": 7.813, "b": 9.642, "c": 10.524, "alpha": 70.58, "beta": 71.04, "gamma": 73.28}, "sites": [["C", "2i", 0.0804, 0.1621, 0.2785], ["C", "2i", 0.2835, 0.1119, 0.2814], ["C", "2i", 0.3, 0.9758, 0.4062], ["C", "2i", 0.3544, 0.2379, 0.2934], ["C", "2i", 0.3941, 0.0646, 0.1484], ["H", "2i", -0.0026, 0.1962, 0.3729], ["H", "2i", 0.027, 0.0728, 0.2707], ["H", "2i", 0.062, 0.2594, 0.1903], ["H", "2i", 0.2377, 0.0077, 0.504], ["H", "2i", 0.2354, 0.8896, 0.4049], ["H", "2i", 0.2756, 0.2702, 0.3895], ["H", "2i", 0.3399, 0.3369, 0.206], ["H", "2i", 0.3395, 0.9791, 0.1353], ["H", "2i", 0.3957, 0.16, 0.0566], ["H", "2i", 0.4995, 0.2029, 0.295], ["P", "2i", 0.0129, 0.2934, 0.7512], ["P", "2i", 0.2751, 0.4242, 0.7625], ["P", "2i", 0.3726, 0.1363, 0.7261], ["O", "2i", 0.4122, 0.9955, 0.8501], ["O", "2i", 0.5079, 0.0922, 0.5916], ["N", "2i", 0.0692, 0.4345, 0.7609], ["N", "2i", 0.1684, 0.1555, 0.716], ["N", "2i", 0.422, 0.2773, 0.7452], ["Cl", "2i", 0.1393, 0.6346, 0.3876], ["Cl", "2i", 0.1726, 0.7821, 0.071], ["Cl", "2i", 0.2655, 0.471, 0.9382], ["Cl", "2i", 0.3676, 0.6034, 0.6195]], "relaxed_in": "r²SCAN+rVV10", "starting_structure": "a measured one from the Crystallography Open Database"}, "ground_state": {"method": "r²SCAN+rVV10", "program": "dft", "energy_above_hull_meV_per_atom": 175, "band_gap_eV": 4.69, "magnetic_order": "none"}, "notes_on_the_results": {"notes": ["Spin–orbit coupling doesn't change the gap in r²SCAN on this structure, and so is taken not to change HSE06's."]}, "run_times": {"this_property": ["HSE06 single point with band energies (54 atoms, 12 k-points, bands at 7 k-points): 55 s on 32 vCPUs (Intel Xeon).", "r²SCAN single point, 2 runs (54 atoms): 20 s (18 k-points) and 30 s (60 k-points) on 16 vCPUs (Intel Xeon).", "r²SCAN single point with band energies, 3 runs (54 atoms, 18 k-points): from 20 s (bands at 15 k-points) to 71 s (bands at 78 k-points) on 16 vCPUs (Intel Xeon), summing to 2.1 min.", "r²SCAN+SOC single point with band energies (54 atoms, 18 k-points, with a search for the band edges over many further k-points): 52 s on 16 vCPUs (Intel Xeon).", "Together these used 90 vCPU-minutes.", "Of these, the runs added for a study of the band edges with spin–orbit coupling (methods run: r²SCAN, r²SCAN+SOC) used 61 vCPU-minutes.", "A calculation may also rest on runs that weren't added for it."]}}